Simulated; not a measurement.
{"material": "amorphous SiO₂/largely crystalline HfO₂ with an oxide layer of 75% Tb and 25% Ti", "family": "dipole layers between amorphous silica and largely crystalline hafnia", "design": {"dopant": "Ti", "codopant": "Tb", "share": 75}, "added_cations_1e14_per_cm2": {"Tb": 5.44, "Ti": 1.81}, "method": "Learned potentials made this structure. NEP89 quenched the two films, and PET-MAD relaxed them, and then, with every mass set to 25 u, melted the middle of the stack at 5000 K, held it at 3200 K for 4.5 ps, cooled it to 1400 K in 9 ps and then to 100 K, and relaxed it. r²SCAN in our DFT code at 500 eV (PAW, Γ point, dipole correction) then relaxed it for up to 12 steps, towards 0.12 eV/Å. Atoms tagged 0 stayed where the potentials put them, and those tagged 2 moved as one body. The undoped stacks' and crystalline oxides' values were calculated beforehand in our DFT code, with the same PAW files. A threshold shift is the vacuum step of a blank, which is the same stack with a layer of HfO₂, less this stack's. The learned potential is poor for open 4f shells, so it melted Y in place of Tb, and only the DFT relaxation tells the two apart. There Tb is trivalent, with its 4f electrons held in the core, so their levels are left out of the gap.", "check_against_measurements": "This method missed its check: for six elements, differences between mean shifts were 0.32 V off, where 0.25 was allowed and predicting no change gives 0.44. That supports a large change's direction, and not its size. The other quantities are unchecked. No measured shift was compared for Tb. Measured with Ti alone, in other stacks: about +0.25 V for 1 nm of its oxide (Maeng et al., Applied Physics Letters 96, 082905, 2010).", "limits": "There is no silicon channel, gate metal or fixed charge, and the layer was put at the interface by hand. The potentials have no explicit long-range electrostatics. PET-MAD's energies favour large dipoles more than r²SCAN's do, so it probably exaggerates differences between layers. The slab's free faces can set its gap. The melt's height is fixed by an assumed volume for each oxide, which the added thickness mostly repeats.", "note": "This is one small glass. Its step scatters from glass to glass by 0.6 to 1.2 V, depending on the layer, so only the mean of many is a prediction. A state's shares are as our DFT code divides it among the atoms, and another division would give other shares.", "caution": "Some of these results are doubtful; see the notes after them.", "zero_of_the_shifts": "The blank only adds HfO₂ to HfO₂, which should shift nothing, yet its vacuum step lies 0.26 ± 0.05 V from that of the stack with no layer, for an unknown cause. So the zero of these shifts is unsure by about that much, and those from the blank were mostly more negative than the measured ones. This layer's mean shift is negative from the blank and positive from the stack with no layer, so the calculation doesn't show which way it moves a threshold.", "threshold_shift_of_all_cells_V": {"mean": -0.257, "standard_error": 0.068, "cells": 128, "mean_from_the_stack_with_no_layer": 0.008}, "r2SCAN": {"vacuum_step_hafnia_less_silica_eV": -1.625, "slab_gap_eV": 3.773, "highest_filled_state_shares": {"Si": 0.0, "O": 0.93, "Hf": 0.02, "Ti": 0.03, "Tb": 0.01}, "lowest_empty_state_shares": {"Si": 0.0, "O": 0.39, "Hf": 0.6, "Ti": 0.0, "Tb": 0.0}, "threshold_shift_V": 0.233, "largest_force_left_eV_per_angstrom": 0.612, "dopants": {"Tb": {"effective_coordination_number": 5.48, "oxygen_bond_angstrom": 2.289, "share_of_its_oxygens_on_Si": 0.54, "share_of_its_oxygens_on_Hf": 0.29}, "Ti": {"effective_coordination_number": 4.07, "oxygen_bond_angstrom": 1.838, "share_of_its_oxygens_on_Si": 0.0, "share_of_its_oxygens_on_Hf": 0.44}}, "Si_O_Si_bridges": 43, "oxygens_on_one_Si": 10, "O_O_bonds": 0}, "structure_from_the_learned_potentials": {"cell_angstrom": [10.5, 10.5, 29.0], "elements": "Si O O O O O O O O O Si Si O Si O O O O O Si O O Si Si Si O O Si O O O O O Si Si Si Si O O O Si O Si O O Si O Si O O O O O O O Si Si O O Si O Si Si O O Si O O O O O Si Hf Hf O Hf Hf O O O Hf O Hf O O O O O O O O O O O Hf Hf O O O O O O O O O O O Hf O O O Hf O Hf Hf O Hf O O Hf O Hf Hf O O Hf O O Hf O O Hf Hf O Hf O O O Hf O Hf O O Hf O Ti O Tb O O Tb Tb O O O O O Tb O O Tb O Tb O Ti", "tags": "010010000000111110100001100110100011110101010110101010110010011000011110111212122212222222211122112221121221121212111212122211122111212111121221111111111111111111111", "positions_angstrom": [[1.001, 0.464, 6.149], [0.676, 9.386, 10.012], [0.733, 9.462, 5.523], [10.414, 1.648, 5.808], [2.657, 8.403, 11.383], [9.079, 9.995, 8.486], [3.467, 5.588, 7.362], [7.79, 6.24, 5.161], [2.524, 7.428, 5.536], [0.857, 7.606, 7.474], [3.625, 1.691, 6.613], [9.263, 5.832, 5.744], [8.566, 0.369, 11.616], [4.033, 9.209, 11.242], [6.965, 10.491, 16.23], [5.229, 1.985, 12.979], [7.501, 7.275, 12.136], [1.061, 4.887, 7.711], [0.617, 9.882, 12.656], [0.24, 6.236, 8.104], [2.949, 3.075, 7.1], [9.174, 3.035, 7.841], [0.988, 7.881, 5.872], [8.394, 4.318, 11.604], [2.891, 4.247, 11.114], [4.939, 6.402, 5.213], [7.831, 2.153, 5.783], [9.006, 1.637, 10.819], [0.098, 6.286, 9.697], [4.55, 7.909, 7.293], [4.836, 1.612, 10.246], [6.599, 3.22, 7.841], [0.977, 0.293, 7.755], [2.572, 4.368, 7.974], [2.863, 2.217, 15.328], [0.033, 0.012, 9.035], [0.291, 6.035, 11.279], [7.44, 8.966, 10.32], [10.41, 6.859, 5.151], [5.257, 8.373, 11.848], [3.802, 6.824, 6.328], [7.837, 2.099, 9.809], [9.294, 2.764, 6.217], [8.032, 4.556, 9.979], [5.089, 1.95, 5.945], [6.507, 7.772, 10.974], [2.819, 4.091, 9.512], [7.906, 3.385, 8.818], [9.259, 2.934, 11.777], [3.947, 0.714, 7.846], [2.763, 1.068, 14.182], [9.305, 6.053, 7.368], [10.36, 1.347, 9.935], [6.349, 5.993, 7.323], [1.53, 5.05, 11.568], [4.214, 1.641, 11.767], [7.565, 9.588, 8.817], [6.233, 4.165, 5.386], [0.272, 7.559, 11.892], [6.339, 5.727, 5.716], [6.504, 0.295, 8.591], [4.958, 0.482, 9.076], [1.136, 8.907, 11.491], [2.498, 0.951, 5.701], [7.126, 8.416, 7.798], [6.422, 2.822, 6.254], [9.533, 4.225, 5.492], [9.502, 5.439, 12.044], [5.863, 7.05, 9.65], [2.956, 2.705, 11.74], [4.416, 9.586, 9.72], [5.906, 7.376, 8.028], [1.779, 3.0, 19.668], [8.778, 2.715, 19.748], [4.227, 8.83, 14.91], [8.815, 7.1, 23.42], [5.148, 8.262, 19.685], [1.812, 8.355, 21.836], [3.568, 9.599, 20.215], [1.815, 0.38, 22.03], [3.564, 9.767, 22.319], [5.314, 8.355, 21.838], [7.084, 5.17, 18.085], [0.067, 5.951, 23.843], [3.564, 3.144, 23.79], [8.814, 5.628, 22.034], [0.064, 8.39, 23.792], [5.313, 3.104, 21.834], [7.06, 3.143, 23.79], [7.064, 8.393, 23.795], [3.566, 0.704, 23.844], [5.132, 9.48, 18.156], [3.59, 4.295, 20.2], [10.424, 0.006, 16.255], [3.564, 4.516, 22.319], [0.064, 9.765, 22.322], [1.878, 4.553, 18.176], [8.898, 0.219, 14.245], [0.065, 3.142, 23.788], [7.063, 0.703, 23.849], [1.815, 3.105, 21.834], [8.474, 6.478, 18.856], [0.089, 4.294, 20.168], [3.565, 5.953, 23.846], [3.35, 7.105, 19.592], [8.813, 8.355, 21.838], [5.316, 0.379, 22.03], [0.143, 0.389, 18.293], [0.095, 1.771, 19.913], [5.313, 5.63, 22.031], [0.013, 5.741, 16.463], [7.064, 9.766, 22.324], [1.313, 2.718, 15.486], [1.816, 7.1, 23.418], [5.396, 2.801, 19.754], [5.285, 4.09, 18.141], [7.0, 0.196, 18.363], [8.813, 0.379, 22.035], [5.681, 6.584, 18.742], [5.315, 1.851, 23.418], [2.644, 6.338, 14.194], [8.814, 1.851, 23.419], [5.314, 7.101, 23.42], [7.063, 5.954, 23.844], [3.527, 1.808, 19.864], [3.554, 0.504, 18.319], [8.464, 8.247, 14.779], [0.065, 0.703, 23.844], [1.815, 1.852, 23.417], [7.326, 5.404, 16.211], [0.027, 9.587, 20.102], [1.832, 8.41, 19.733], [7.063, 4.516, 22.319], [7.077, 9.205, 20.012], [0.065, 4.516, 22.318], [8.767, 1.277, 18.205], [7.051, 4.162, 20.147], [0.334, 7.152, 19.315], [8.963, 8.229, 19.607], [1.817, 5.63, 22.027], [10.301, 5.416, 18.352], [3.56, 8.394, 23.789], [8.813, 3.105, 21.835], [3.827, 5.468, 18.498], [3.836, 0.076, 12.086], [4.03, 7.043, 15.006], [8.794, 9.257, 17.921], [7.681, 6.22, 14.299], [4.197, 4.97, 11.63], [5.511, 6.205, 14.305], [4.896, 0.251, 14.72], [8.866, 9.111, 12.662], [3.725, 1.278, 16.387], [7.08, 1.56, 20.048], [3.517, 6.226, 16.659], [8.823, 3.988, 18.175], [7.252, 4.467, 12.731], [0.505, 0.882, 14.348], [1.909, 9.609, 18.166], [1.744, 1.646, 18.091], [1.831, 4.981, 15.711], [5.435, 1.44, 18.237], [5.077, 4.243, 13.38], [3.678, 3.578, 15.016], [8.632, 9.794, 15.788]]}, "structure_after_r2SCAN": {"cell_angstrom": [10.5, 10.5, 29.0], "elements": "Si O O O O O O O O O Si Si O Si O O O O O Si O O Si Si Si O O Si O O O O O Si Si Si Si O O O Si O Si O O Si O Si O O O O O O O Si Si O O Si O Si Si O O Si O O O O O Si Hf Hf O Hf Hf O O O Hf O Hf O O O O O O O O O O O Hf Hf O O O O O O O O O O O Hf O O O Hf O Hf Hf O Hf O O Hf O Hf Hf O O Hf O O Hf O O Hf Hf O Hf O O O Hf O Hf O O Hf O Ti O Tb O O Tb Tb O O O O O Tb O O Tb O Tb O Ti", "tags": "010010000000111110100001100110100011110101010110101010110010011000011110111212122212222222211122112221121221121212111212122211122111212111121221111111111111111111111", "positions_angstrom": [[1.001, 0.464, 6.149], [0.664, 9.442, 10.043], [0.733, 9.462, 5.523], [10.414, 1.648, 5.808], [2.623, 8.475, 11.394], [9.079, 9.995, 8.486], [3.467, 5.588, 7.362], [7.79, 6.24, 5.161], [2.524, 7.428, 5.536], [0.857, 7.606, 7.474], [3.625, 1.691, 6.613], [9.263, 5.832, 5.744], [8.817, 0.31, 11.397], [4.01, 9.248, 11.244], [6.398, 10.597, 15.812], [5.022, 2.125, 12.968], [7.432, 7.123, 12.037], [1.061, 4.887, 7.711], [0.451, 9.804, 12.691], [0.24, 6.236, 8.104], [2.949, 3.075, 7.1], [9.174, 3.035, 7.841], [0.988, 7.881, 5.872], [8.39, 4.294, 11.626], [2.906, 4.223, 11.11], [4.939, 6.402, 5.213], [7.831, 2.153, 5.783], [9.077, 1.661, 10.702], [0.055, 6.28, 9.684], [4.55, 7.909, 7.293], [4.897, 1.636, 10.225], [6.599, 3.22, 7.841], [0.977, 0.293, 7.755], [2.572, 4.368, 7.974], [2.257, 2.38, 14.868], [0.036, 0.039, 9.034], [0.296, 6.008, 11.252], [7.398, 8.941, 10.332], [10.41, 6.859, 5.151], [5.224, 8.376, 11.822], [3.802, 6.824, 6.328], [7.832, 2.097, 9.801], [9.294, 2.764, 6.217], [8.061, 4.533, 9.998], [5.089, 1.95, 5.945], [6.428, 7.718, 10.946], [2.958, 4.246, 9.496], [7.906, 3.385, 8.818], [9.259, 2.868, 11.81], [3.947, 0.714, 7.846], [2.152, 1.296, 13.687], [9.305, 6.053, 7.368], [10.424, 1.471, 9.801], [6.349, 5.993, 7.323], [1.502, 4.986, 11.494], [4.149, 1.716, 11.679], [7.565, 9.588, 8.817], [6.233, 4.165, 5.386], [0.245, 7.532, 11.834], [6.339, 5.727, 5.716], [6.504, 0.295, 8.591], [4.961, 0.496, 9.072], [1.087, 8.918, 11.526], [2.498, 0.951, 5.701], [7.126, 8.416, 7.798], [6.422, 2.822, 6.254], [9.533, 4.225, 5.492], [9.527, 5.39, 12.05], [5.804, 7.019, 9.625], [2.822, 2.618, 11.464], [4.4, 9.616, 9.727], [5.906, 7.376, 8.028], [1.124, 3.187, 19.125], [8.147, 2.876, 19.215], [3.672, 8.971, 14.55], [8.159, 7.26, 22.868], [4.493, 8.397, 19.118], [1.155, 8.514, 21.284], [2.907, 9.745, 19.665], [1.158, 0.54, 21.478], [2.908, 9.926, 21.767], [4.658, 8.514, 21.286], [6.41, 5.24, 17.585], [-0.589, 6.11, 23.291], [2.908, 3.303, 23.239], [8.158, 5.788, 21.482], [-0.592, 8.55, 23.24], [4.656, 3.264, 21.282], [6.404, 3.302, 23.238], [6.407, 8.552, 23.243], [2.909, 0.863, 23.292], [4.467, 9.612, 17.608], [2.896, 4.451, 19.654], [9.813, 0.337, 15.763], [2.908, 4.675, 21.767], [-0.592, 9.925, 21.77], [1.19, 4.765, 17.589], [8.27, 0.268, 13.778], [-0.592, 3.302, 23.236], [6.407, 0.863, 23.297], [1.158, 3.265, 21.282], [7.818, 6.671, 18.098], [-0.576, 4.471, 19.598], [2.909, 6.112, 23.294], [2.702, 7.256, 19.044], [8.157, 8.514, 21.286], [4.66, 0.539, 21.478], [-0.501, 0.559, 17.798], [-0.555, 1.93, 19.414], [4.657, 5.789, 21.479], [-0.801, 5.826, 15.75], [6.407, 9.925, 21.772], [0.722, 2.956, 14.972], [1.159, 7.26, 22.866], [4.722, 2.927, 19.221], [4.596, 4.205, 17.631], [6.377, 0.345, 17.888], [8.157, 0.538, 21.483], [5.038, 6.712, 18.185], [4.658, 2.01, 22.866], [2.246, 6.528, 13.684], [8.158, 2.01, 22.867], [4.657, 7.26, 22.868], [6.406, 6.113, 23.292], [2.875, 1.963, 19.359], [2.881, 0.639, 17.831], [8.233, 8.32, 14.581], [-0.592, 0.863, 23.293], [1.159, 2.012, 22.865], [6.519, 4.984, 15.658], [-0.611, 9.707, 19.595], [1.172, 8.541, 19.19], [6.406, 4.676, 21.767], [6.431, 9.324, 19.456], [-0.591, 4.676, 21.766], [8.11, 1.457, 17.7], [6.402, 4.334, 19.573], [-0.322, 7.281, 18.721], [8.338, 8.337, 19.063], [1.161, 5.79, 21.476], [9.655, 5.558, 17.713], [2.904, 8.553, 23.237], [8.157, 3.264, 21.284], [3.174, 5.625, 17.946], [3.902, 0.124, 12.09], [3.641, 7.201, 14.538], [8.259, 9.464, 17.472], [7.62, 6.212, 14.246], [4.178, 4.821, 11.825], [5.265, 6.512, 14.071], [4.422, 0.374, 14.44], [8.74, 8.994, 12.446], [3.046, 1.383, 15.938], [6.432, 1.73, 19.547], [2.935, 6.378, 16.144], [8.202, 4.14, 17.643], [7.258, 4.415, 12.747], [-0.132, 1.205, 13.743], [1.233, 9.763, 17.647], [1.098, 1.828, 17.602], [1.277, 5.201, 15.09], [4.794, 1.557, 17.727], [5.085, 4.285, 13.696], [3.136, 3.738, 14.734], [8.132, 9.978, 15.364]]}, "notes_on_the_results": {"known_limit": "Where our DFT code holds a lanthanide's 4f shell in the core, it uses pslibrary's PAW files with an added f projector. That projector was set by agreement with VASP, so a repeat in VASP isn't wholly independent. "}, "run_times": ["melt and quench of 2 cells with the learned potential PET-MAD, 64 runs (165 atoms): 2,053 to 5,616 s each on 4 vCPUs (AMD EPYC, Intel Xeon).", "r²SCAN relaxation in our DFT code, 128 runs (165 atoms): 130 to 933 s each on 16 vCPUs (AMD EPYC, Intel Xeon).", "HSE06 single point in our DFT code, 4 runs (165 atoms): 661 to 766 s each on 16 vCPUs (AMD EPYC)."]}